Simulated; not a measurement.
{"formula": "Ca2Mg(PO4)2·2H2O", "space_group": "P-1", "property": "Bader charges", "method": {"name": "r²SCAN, with Bader's analysis of the density", "program": "our DFT code", "known_error": "In our tests on over 100 crystals, our DFT code's and VASP's mean charges of an element differed by 0.01 e in the median, and by about 0.3 e at most, in perchlorates, where our DFT code's match a calculation with all the electrons."}, "notes": ["Sites are numbered by element in the order of the structure's list, and are given only where an element's atoms differ by 0.05 e or more.", "A Bader charge is not an oxidation state: in a salt it's usually smaller, and in an alloy it also counts how the atoms share the space.", "Our own script averages the atoms' charges, and gives any maximum of the density on a bond between two like atoms of a non-metal or metalloid to those atoms.", "The remaining notes are on the crystal's structure and ground state.", "The gap in r²SCAN is typically 20 to 30% too narrow, by our tests."], "structure": {"cell": {"a": 5.438, "b": 5.718, "c": 6.779, "alpha": 107.44, "beta": 97.22, "gamma": 108.65}, "sites": [["Ca", "2i", 0.3479, 0.6987, 0.2391], ["Mg", "1a", 0, 0, 0], ["H", "2i", 0.0803, 0.1698, 0.6831], ["H", "2i", 0.1457, 0.1231, 0.3974], ["P", "2i", 0.3359, 0.6658, 0.7559], ["O", "2i", 0.0686, 0.9497, 0.2779], ["O", "2i", 0.1063, 0.666, 0.8719], ["O", "2i", 0.2799, 0.3769, 0.6144], ["O", "2i", 0.3655, 0.8425, 0.6244], ["O", "2i", 0.4038, 0.2543, 0.0713]], "relaxed_in": "r²SCAN", "starting_structure": "a measured one from the Crystallography Open Database"}, "values": {"mean_charges_e": {"Ca": 1.66, "Mg": 1.78, "H": 0.65, "P": 3.86, "O": -1.54}, "charges_of_unlike_sites_e": {"O1": -1.36, "O2": -1.61, "O3": -1.56, "O4": -1.58, "O5": -1.62}, "mean_basin_volumes_Å3": {"Ca": 11.9, "Mg": 4.6, "H": 1.2, "P": 2.8, "O": 14.6}}, "ground_state": {"method": "r²SCAN", "program": "our DFT code", "energy_above_hull_meV_per_atom": 0, "magnetic_order": "none"}, "run_times": {"this_property": ["Our DFT code, r²SCAN single point with Bader charges (19 atoms, 210 k-points): 10 s on 16 vCPUs (AMD EPYC)."]}}